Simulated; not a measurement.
{"formula": "LaFe4Sb12", "space_group": "Im-3", "property": "surface energy and work function", "of": {"face": "(1 1 0)", "terminations": ["half a plane of Sb, with Fe2Sb2 at 1.06 Å beneath it as cut", "half a plane of Sb, with Sb at 1.05 Å beneath it as cut"]}, "method": {"name": "r²SCAN on a slab", "program": "dft", "known_error": "In our r²SCAN tests on four faces of Fe and Ni, work functions were 0.25 to 1.0 eV too low, and Fe's mean surface energy matched measurement; other magnets' are untested."}, "notes": ["The slab was started in the crystal's magnetic order, and no other was tried at the face.", "The surface stress is rough: in our test on one face of a metal, it went from 0.8 to 1.9 N/m with the mesh and the thickness.", "The moments are sizes, for each element's outermost atoms, however deep those lie. Each is within a sphere whose radius is about 0.4 of its atom's shortest bond, so a change in that bond at the face changes the value by that alone.", "The cut leaves half of one plane on each side, and a face that ends in a whole plane can have very different values.", "The slab's two sides differ, so its energy and stress are their means, and any pair of numbers is in the order of the terminations.", "The slab is bare and stoichiometric. A learned potential (PET-OMat) chose its cut and starting positions, from which r²SCAN relaxed it, with its middle held. A reconstruction may have been missed, and no other thickness was tried.", "The values leave out spin–orbit coupling.", "The remaining notes are on the crystal's structure and ground state.", "r²SCAN puts the magnetic metals Cr, Fe and Co too low in energy beside many of their compounds, so one that has been made can seem unstable, most of all where that element is among its competing phases.", "r²SCAN can give a metal moments that are too large, or that the real one lacks, and can choose the wrong order."], "caution": "Some of these results are doubtful; see the notes after them.", "values": {"mean_surface_energy_J_per_m2": 0.84, "work_function_eV": [4.59, 4.78], "mean_tensile_surface_stress_averaged_over_directions_N_per_m": 0.0, "outer_atoms_move_out_from_slab_middle_A": [{"Sb": 0.05}, {"Sb": 0.09}], "moment_within_spheres_of_topmost_atoms_μB": [{"Fe": {"least": 2.41, "greatest": 2.8}}, {"Fe": {"least": 2.17, "greatest": 2.53}}], "their_moment_within_spheres_in_the_crystal_μB": [{"Fe": 1.13}, {"Fe": 1.13}]}, "structure": {"cell": {"a": 9.173}, "sites": [["La", "2a", 0, 0, 0], ["Fe", "8c", 0.25, 0.25, 0.25], ["Sb", "24g", 0, 0.1614, 0.3364]], "relaxed_in": "r²SCAN", "starting_structure": "a calculated one from the Materials Project", "slab": {"atoms": 68, "thickness_A": 13.0, "surface_cell": {"a": 9.17, "b": 12.97, "gamma": 90.0}}}, "ground_state": {"method": "r²SCAN", "program": "dft", "energy_above_hull_meV_per_atom": 46, "magnetic_order": "antiferromagnetic"}, "notes_on_the_results": {"notes": ["Those differ slightly, which adds to the error of any difference between the runs, and can by itself fail a check.", "The cut breaks 6.7 Fe–Sb (2.56 Å), 5.0 Sb–Sb (2.96 to 3.00 Å) and 3.4 La–Sb (3.42 Å) bonds per nm², for the two new faces together.", "Another cut of this face, which the learned potential puts about as low or lower, wasn't calculated to the end or failed a check."]}, "run_times": {"this_property": ["The learned potential PET-OMat, first guess at the structure, which DFT may not use (34 atoms): 11 s on 4 vCPUs (AMD EPYC).", "The learned potential PET-OMat, screening and relaxations of candidate slabs, 3 runs (at most 96 atoms): from 84 s (1 face) to 2.1 min (3 faces) on 16 vCPUs (AMD EPYC), summing to 5.2 min.", "r²SCAN relaxation in a fixed cell, 4 runs (68 atoms, spin-polarised, cell with vacuum): from 10 min (16 k-points, 6 steps) to 49 min (9 k-points, 29 steps) on 16 vCPUs (Intel Xeon), summing to 2.0 h.", "r²SCAN single point, 5 runs (spin-polarised): from 3.2 min (34 atoms, 288 k-points) to 34 min (68 atoms, 25 k-points, cell with vacuum) on 16 vCPUs, summing to 59 min.", "r²SCAN single point, 2 runs (34 atoms, spin-polarised): 8 s (300 k-points) and 12 s (325 k-points) on one H100 GPU.", "r²SCAN single point (68 atoms, 30 k-points, spin-polarised, cell with vacuum): 21 min on 32 vCPUs (Intel Xeon).", "r²SCAN relaxation in a fixed cell, with its SCF unconverged (68 atoms, 9 k-points, spin-polarised, cell with vacuum, 4 steps): 58 min on 16 vCPUs (AMD EPYC).", "r²SCAN relaxation in a fixed cell (68 atoms, 9 k-points, spin-polarised, cell with vacuum, 12 steps): 9.6 h on 32 vCPUs (Intel Xeon).", "Together these used 381 vCPU-hours and 21 s of an H100.", "These runs were for 5 cuts of its faces together."]}}